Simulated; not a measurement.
{"formula": "AgBi6O4(PO4)4", "space_group": "P-1", "property": "refractive index and optical absorption", "method": {"name": "r²SCAN by independent particles, moved to HSE06's gap, without excitons, local fields, phonons or spin–orbit coupling", "program": "dft", "known_error": "We have no test on magnets, and in our tests on 54 other crystals with direct gaps over 1.2 eV, it missed the refractive index measured below the gap by 3% on average."}, "notes": ["Spin–orbit coupling, which is left out, may change the gap and this spectrum.", "The onsets share the error of HSE06's gap. We have no test on such magnets, and in our tests on 44 magnetic insulators of 3d metals HSE06 missed the measured gap by 0.7 eV on average.", "Coordinates of k are in the reciprocal axes of the conventional cell.", "The remaining notes are on the crystal's structure and ground state.", "r²SCAN can choose the wrong magnetic order, or give one to a crystal that really has none."], "caution": "The crystal's structure or ground state is in some doubt; see the notes after the results.", "structure": {"cell": {"a": 6.919, "b": 7.494, "c": 9.285, "alpha": 106.36, "beta": 94.77, "gamma": 111.46}, "sites": [["Ag", "1a", 0, 0, 0], ["Bi", "2i", 0.1921, 0.7029, 0.6784], ["Bi", "2i", 0.3412, 0.1351, 0.5092], ["Bi", "2i", 0.4299, 0.7791, 0.0758], ["P", "2i", 0.0602, 0.264, 0.7683], ["P", "2i", 0.3462, 0.3957, 0.2432], ["O", "2i", 0.0593, 0.8051, 0.3994], ["O", "2i", 0.0887, 0.8254, 0.1305], ["O", "2i", 0.1221, 0.2343, 0.2352], ["O", "2i", 0.151, 0.4993, 0.8333], ["O", "2i", 0.2372, 0.1845, 0.7614], ["O", "2i", 0.3355, 0.9069, 0.8978], ["O", "2i", 0.3832, 0.3624, 0.0795], ["O", "2i", 0.351, 0.6084, 0.3173], ["O", "2i", 0.4449, 0.9656, 0.6284], ["O", "2i", 0.4822, 0.6279, 0.6546]], "relaxed_in": "r²SCAN", "starting_structure": "a guess, made by putting other elements into another crystal's structure, and relaxing or resizing it with learned potentials"}, "values": {"refractive_index_at_long_wavelengths": 2.09, "electronic_permittivity": 4.39, "refractive_index_at_589_nm": 2.25, "refractive_index_at_589_nm_by_polarisation": {"at 18° from a": 2.04, "at 33° from b": 2.23, "at 21° from c": 2.45}, "birefringence_at_long_wavelengths": 0.108, "birefringence_at_589_nm": 0.415, "abbe_number": null, "onset_of_direct_absorption_at_1_per_μm_eV": 1.95, "onset_above_band_gap_eV": 0.13, "onset_of_direct_absorption_at_10_per_μm_eV": 5.37, "direct_absorption_at_589_nm_per_μm": 5.1, "efficiency_of_an_ideal_solar_cell_0.5_μm_thick_by_direct_absorption_percent": 21.5}, "ground_state": {"method": "r²SCAN", "program": "dft", "energy_above_hull_meV_per_atom": 0, "magnetic_order": "ferromagnetic", "kind_of_order_is_decided_in_this_method": false}, "notes_on_the_results": {"notes": ["Every transition is moved up by 0.91 eV, which makes the least direct gap 1.93 eV, as in HSE06. The band gap in HSE06 is 1.83 eV, and without a phonon or the flip of a spin nothing is absorbed between the two.", "The transition across r²SCAN's least direct gap, at a point near k = (0.47, 0.12, −0.25), is forbidden or nearly so: its Kane energy 2|p|²/m is under 0.01 eV. No transition at that point up to 3.0 eV higher has a mean Kane energy of 1 eV.", "Some polarisation reaches 1 per μm at 1.93 eV, and at 2.05 eV all of them do, a spread of 0.12 eV. The first polarisation lies at 30° from a and the last at 49° from a, 77° apart.", "Up to 9 eV, the mean ε₂, smoothed by 0.1 eV, has peaks of 1.3 at 2.6 eV, 0.39 at 4.0 eV and 6.3 at 7.6 eV.", "Light of 589 nm lies above the direct gap, so the index there is the real part of a complex one, which we haven't tested and which can change fast with the wavelength. The mean index doesn't rise from 656 nm to 486, where it is 2.28 and 2.20, so it has no Abbe number.", "Sunlight (AM1.5G) offers 18.9 mA/cm² above the band gap of 1.83 eV, of which a film 500 nm thick on a mirror, with no reflection at its front, absorbs 15.4 by direct transitions. With only the radiative loss of a perfect absorber with that gap, a film's efficiency would be 21.5%.", "In a magnet one shift for all transitions is crude, and those within an ion's own shell, which colour many such crystals, are missing. Local fields, which are strong in a molecule or a molecular ion, would lower the index most along its bonds, and can halve the birefringence. With Bi, spin–orbit coupling could lower the edge by anything from almost nothing to about 1.2 eV, and no value from this spectrum is corrected for that. If p, d or f levels of Bi form a band edge, spin–orbit coupling mixes them, which can brighten a weak or forbidden transition, though not one that parity forbids, and can shrink the spread between polarisations.", "The remaining notes are on the crystal's structure and ground state.", "The magnetic order is undecided, since the lowest states are too close to rank with confidence.", "The gap depends on the order: in r²SCAN and on the same k-points, another state, with opposed spins and no net moment, has a gap that is 0.09 eV wider.", "Without a U, the gap in r²SCAN of a compound with moments on an open d shell can be several times too narrow."]}, "run_times": {"this_property": ["HSE06 single point with band energies (31 atoms, 18 k-points, bands at 8 k-points, spin-polarised): 70 s on 16 vCPUs (AMD EPYC).", "r²SCAN single point with independent-particle optics (31 atoms, 120 k-points, 216 bands, k·p interpolation between the k-points, spin-polarised): 2.7 min on 16 vCPUs (AMD EPYC).", "r²SCAN single point with independent-particle optics (31 atoms, 120 k-points, 1 k-point for the optics, 40 empty bands, spin-polarised): 1.8 min on 16 vCPUs (AMD EPYC).", "Together these used 91 vCPU-minutes."]}}